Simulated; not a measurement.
{"formula": "NiBSe3", "space_group": "C2/m", "property": "infrared spectrum", "method": {"name": "r²SCAN+rVV10, from the harmonic vibrations at Γ and the Born charges, with the response to a field in r²SCAN", "program": "dft", "known_error": "In our tests of r²SCAN on 200 measured infrared and Raman lines of 41 crystals, half of the frequencies were within 1.6% and nine in ten within 7%, soft ones worst, but no intensity was compared with a measurement."}, "notes": ["By symmetry, the optical modes are 8Ag + 7Bg, seen in Raman spectra alone; and 5Au + 7Bu, seen in infrared spectra alone.", "Only a few kinds of bond are examined in naming a mode's motion, so it may also stretch others.", "The lines are at their harmonic, transverse frequencies. Stability away from Γ wasn't calculated. Intensities are areas, averaged over directions and for a mole of the formula as it's written. A relative one has the largest as 100, and is null where symmetry forbids the line. Brackets give the direction of the field that is absorbed. Only the main shares of the kinetic energy are given."], "caution": "Some of these results are doubtful; see the notes after them.", "values": {"infrared_active_lines": 12, "strongest_line_cm-1": null}, "structure": {"cell": {"a": 5.802, "b": 10.04, "c": 6.479, "beta": 107.37}, "sites": [["Ni", "4g", 0, 0.1666, 0], ["B", "4i", 0.4543, 0, 0.8637], ["Se", "4i", 0.2383, 0, 0.2329], ["Se", "8j", 0.2473, 0.3298, 0.2311]], "relaxed_in": "r²SCAN+rVV10", "starting_structure": "a calculated one, made by putting other elements into a structure from the Materials Project or the Crystallography Open Database and relaxing it with the learned potential PET-OMat"}, "ground_state": {"method": "r²SCAN+rVV10", "program": "dft", "energy_above_hull_meV_per_atom": 27, "magnetic_order": "none"}, "notes_on_the_results": {"notes": ["In r²SCAN+rVV10 the least direct gap is only 0.24 eV, under our limit of 0.3 eV, below which the response to a field may not be converged. So the spectrum's numbers are only as calculated, and none but the number of lines counts as a value.", "The second strongest line, at 432 cm⁻¹, is 81% as strong as the strongest, so a small error could make them change places.", "The Born charges, as means over directions and each element's atoms, are 0.09 for Ni, −0.06 for B and −0.01 for Se. A line's dipole needn't follow from the mean Born charges, since their principal values run from −0.46 to 0.42 for Ni and from −0.82 to 0.68 for Se.", "The remaining notes are on the crystal's structure and ground state.", "In r²SCAN+rVV10, a gap as narrow as this crystal's is often half the real one, or less."]}, "run_times": {"this_property": ["r²SCAN+rVV10 finite-difference Γ-point phonons with their ground state (10 atoms, 245 k-points): 3.3 min on 16 vCPUs (Intel Xeon).", "r²SCAN DFPT permittivity and Born charges with their ground state (10 atoms, 245 k-points, further k-points of its own for the field's response): 1.9 min on 16 vCPUs (Intel Xeon).", "Together these used 84 vCPU-minutes."]}}